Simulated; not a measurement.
{"formula": "BiAs2S4", "space_group": "P1", "property": "point defect", "of": {"defect": "As vacancy", "site_is_one_of": [["As", "1a", 0.1472, 0.7736, 0.4078], ["As", "1a", 0.626, 0.3143, 0.3332], ["As", "1a", 0.6443, 0.2437, 0.8476], ["As", "1a", 0.6498, 0.6596, 0.4596]]}, "method": {"name": "r²SCAN+rVV10 supercell at one k-point, searched from several starting structures in PBEsol, corrected for its size, and set against HSE06's band edges", "program": "VASP 6.6.1, with our DFT code for the band edges and the permittivity, and pydefect 0.10.1 for the correction"}, "notes": ["Charges from +3 to −1 were calculated, in a supercell of 56 atoms whose images lie 11.5 Å apart. There, at one mean-value k-point, away from Γ, VASP relaxed 14 defect structures with PBEsol, and then, with r²SCAN+rVV10, the best at each charge that the defect held. A relaxation stops, often at its first step in the second functional, once it is predicted to gain under 4 meV more in the first or 8 meV in the second, and that gain is counted. One that runs out of steps may have up to 50 meV left. The size correction (after Kumagai and Oba) uses a static permittivity of 15 to 41 by axis. Of the four sites that As has, only three were calculated.", "Only the nearest neighbours are listed, so longer bonds may be left out.", "The remaining notes are on the crystal's structure and ground state.", "Without spin–orbit coupling, the gap in r²SCAN+rVV10 of a compound of Pb, Bi or Po can be far wider than the real one, as it is in PbTe and Bi₂Te₃.", "With spin–orbit coupling a gap in r²SCAN+rVV10 is usually too narrow, so it needn't be nearer the real one than the gap without."], "caution": "Some of these results are doubtful; see the notes after them.", "structure": {"cell": {"a": 7.033, "b": 7.358, "c": 7.817, "alpha": 98.87, "beta": 109.88, "gamma": 108.39}, "sites": [["Bi", "1a", 0, 0, 0], ["Bi", "1a", 0.2053, 0.4585, 0.7309], ["As", "1a", 0.1472, 0.7736, 0.4078], ["As", "1a", 0.626, 0.3143, 0.3332], ["As", "1a", 0.6443, 0.2437, 0.8476], ["As", "1a", 0.6498, 0.6596, 0.4596], ["S", "1a", 0.2532, 0.7986, 0.1764], ["S", "1a", 0.3595, 0.2219, 0.5792], ["S", "1a", 0.3915, 0.2979, 0.0425], ["S", "1a", 0.5547, 0.9369, 0.8821], ["S", "1a", 0.8205, 0.8031, 0.2839], ["S", "1a", 0.863, 0.1572, 0.693], ["S", "1a", 0.9212, 0.6924, 0.7318], ["S", "1a", 0.9773, 0.4051, 0.3378]], "relaxed_in": "r²SCAN+rVV10", "starting_structure": "a calculated one from the Alexandria database"}, "values": {"stable_charges": null, "transition_levels": null, "formation_energy_with_fermi_level_at_valence_band_top_eV": null, "formation_energy_with_fermi_level_in_mid_gap_eV": null}, "ground_state": {"method": "r²SCAN+rVV10", "program": "our DFT code", "energy_above_hull_meV_per_atom": 90, "magnetic_order": "none"}, "notes_on_the_results": {"notes": ["The perfect crystal gains by a distortion that a defect or a carrier set off in another calculation, so it is probably unstable at 0 K, and these numbers are for the undistorted form.", "The band edges are HSE06's, by our DFT code, 1.8 eV apart. Aligned by the mean electrostatic potential, HSE06's valence-band top lies 0.23 eV below r²SCAN+rVV10's, and its conduction-band bottom 0.19 eV above r²SCAN+rVV10's, whose gap is 1.43 eV with the supercell's settings. These values leave out spin–orbit coupling, which narrows the ground state's gap by 0.43 eV. Unless it is said below, a deep level stays put while those edges move, so its depth changes by that edge's shift.", "The defect's levels aren't settled, since at a charge of +3, +1, 0 and −1 the whole cell rearranged. Started from the same rearrangement, the perfect supercell gains nothing that matters in PBEsol, so the rearrangement is the defect's own, and reaches too far for this cell.", "The study goes on without counting those runs of the defect, so none of the numbers below is settled. That leaves no calculated state at a charge of +3, +1 and 0, though one there may be stable. It may lie far lower, so any formation energy below may be far too high, and any charge beyond those that were calculated is a guess. As the Fermi level rises through the gap, the defect's charge goes from 0 to −1. (0/−1) isn't settled: at a charge of 0, a state that holds its hole may be missing. It isn't known whether the defect can turn positive.", "At a charge of −1, one As atom nearby moves 1.7 Å, to lie between two empty sites, and then has 3 S at 2.28 to 2.40 Å, and 5 atoms have between them formed 2 As–S bonds of 2.28 to 2.40 Å and 1 Bi–S bond of 2.95 Å.", "Formation energy, not settled: 0.35 eV with the Fermi level in mid-gap (1.25 eV or less at the valence-band top and −0.57 eV at the conduction-band bottom), under the conditions of growth that favour the defect most, with a chemical potential, counted from the element at 0 K, of −0.12 eV for As, in equilibrium with solid As₄S₄ from the Materials Project and solid As₂S₃ from the Materials Project. Where the energy is below zero, the defect would form until it had moved the Fermi level. These energies put the crystal 90 meV per atom above its competing phases of other formulas, so it is taken as level with them, which narrows the chemical potentials' range or fixes them.", "At a charge of +3, +1, 0 and −1 at least one starting structure didn't settle, or rearranged the whole cell, and is left out. It didn't settle on every site, so a lower one may have been missed. Not every starting structure settled in the search for a distortion that traps a hole at a charge of −1, so a lower state at a charge of 0 may have been missed.", "These further numbers aren't settled. States at a charge of +3, +1, 0 and −1 aren't counted, since the whole cell rearranged. If they are counted, then by r²SCAN+rVV10's own states, at +3, +1, 0 and −1, (0/−1) lies 0.09 eV inside the valence band, (+3/+1) lies 0.43 eV above the valence-band top, (+1/−1) lies 0.58 eV above the valence-band top and the uncounted state at a charge of 0 misses being stable by 0.67 eV. The formation energy in mid-gap is then −0.12 eV, under the conditions of growth that favour the defect most. At a charge of 0 the search for a trapped hole found one that is bound by 0.28 eV, but without the hole that structure relaxes in PBEsol to 0.13 eV below the counted one at −1. The distortion that traps the hole costs 0.47 eV, so that its light would peak at 1.10 eV."], "on_the_method": {"known_error": "This sort of defect wasn't checked systematically, but donors' levels deeper than 0.1 eV were 0.4 eV from measured ones on average, and anion vacancies' 0.6 eV; formation energies were 0.5 eV off for Schottky and Frenkel pairs, nearly all in halides, and a like calculation of neutral oxygen vacancies was 0.8 eV off."}}, "run_times": {"this_property": ["Our DFT code, r²SCAN single point (14 atoms, 36 k-points): 15 s on 4 vCPUs (AMD EPYC).", "Our DFT code, r²SCAN single point (14 atoms, 120 k-points): 14 s on 16 vCPUs (AMD EPYC).", "Our DFT code, r²SCAN single point with band energies, 3 runs (14 atoms, 36 k-points): from 13 s (bands at 45 k-points) to 21 s (bands at 141 k-points) on 16 vCPUs (AMD EPYC), summing to 49 s.", "Our DFT code, r²SCAN single point with band energies (14 atoms, 36 k-points, bands at 15 k-points): 21 s on 4 vCPUs (AMD EPYC).", "Our DFT code, HSE06 single point with band energies (14 atoms, 48 k-points, bands at 8 k-points): 4.3 min on 32 vCPUs (AMD EPYC).", "Our DFT code, r²SCAN single point with band energies (14 atoms, 4×4×4 k-mesh, bands at 4 k-points): 23 s on 4 vCPUs (Intel Xeon 6975P-C).", "Our DFT code, r²SCAN DFPT Γ-point phonons, permittivity and Born charges with their ground state (14 atoms, 48 k-points, further k-points of its own for the field's response): 2.1 min on 16 vCPUs (AMD EPYC).", "pydefect, finite-size charge corrections, 33 runs: 2 to 4 s each on 4 vCPUs, summing to 80 s.", "Its runs, timed or not, include those on the perfect crystal, and any on an element, but not those behind its hull of competing phases."]}}